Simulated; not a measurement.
{"formula": "Ba2OSe", "space_group": "I-42d", "property": "spin–orbit splittings at the band edges", "method": {"name": "r²SCAN with spin–orbit coupling", "program": "dft", "known_error": "In our tests on 11 semiconductors with no atom heavier than tellurium, r²SCAN's split-off energies were typically 5% under the measured ones (in Carrier and Wei, arXiv:cond-mat/0403409), while its gaps are usually too narrow, and its spin splittings have had only one test against measurement (Sakano et al., arXiv:1205.3005)."}, "notes": ["The bands, and so the gap, were made self-consistent with spin–orbit coupling, with no atom moved.", "Coordinates of k are in the reciprocal axes of the conventional cell.", "The remaining notes are on the crystal's structure and ground state.", "The gap in r²SCAN+rVV10 is typically 20 to 30% too narrow, by our tests."], "caution": "The crystal's structure or ground state is in some doubt; see the notes after the results.", "values": {"r²SCAN_gap_without_the_coupling_eV": 2.98, "r²SCAN_gap_with_the_coupling_eV": 2.89, "valence_top_at": "near k = (0.37, 0, 0.29)", "conduction_bottom_at": "Γ", "valence_spin_splitting_meV": 100, "valence_spin_splitting_coefficient_α_eV_Å": 0.42, "conduction_spin_splitting_meV": 0, "conduction_spin_splitting_coefficient_α_eV_Å": "under 0.05"}, "structure": {"cell": {"a": 7.501, "c": 8.413}, "sites": [["Ba", "8d", 0.1775, 0.25, 0.125], ["O", "4a", 0, 0, 0], ["Se", "4b", 0, 0, 0.5]], "relaxed_in": "r²SCAN+rVV10", "starting_structure": "a calculated one from the Alexandria database"}, "ground_state": {"method": "r²SCAN+rVV10", "program": "dft", "energy_above_hull_meV_per_atom": 123, "magnetic_order": "none"}, "notes_on_the_results": {"notes": ["Without the coupling, neither edge is a threefold level that lies clear of the other bands, so no split-off energy is given.", "Spins at the valence edge: the band's two branches lie 100 meV apart. The edge lies 0.188 Å⁻¹ from the zone-boundary point k = (0.5, 0, 0.5), where time reversal makes them meet, and 28 meV higher than the band there. Near that point they part by 2αk, with a linear coefficient α of 0.42 eV Å roughly along [3 0 1] and next to nothing across it. The edge's offset is partly in a direction with less splitting, and parts the levels only as 0.131 Å⁻¹ would at the largest α. The spins keep mostly to one axis, roughly along [1 0 1]. Their component along it makes up 100% of their squared length, with each direction of k weighted by its splitting squared. The points that are equivalent to it, or nearly, have other axes, and over them all the share is 62%. Rashba's pattern makes up 22% of the spins' squared length, with the same weights.", "Spins at the conduction edge: the band's two branches lie within 1 meV of each other. Near Γ they have no splitting that is linear in k, or one with a coefficient under 0.05 eV Å. The fit gives about 0.014, which is too small to be resolved here.", "The remaining notes are on the crystal's structure and ground state.", "Another structure of this formula, one built by analogy with a form of Ba₂OTe, in space group P4/nmm, lies 95 meV per atom below the crystal."]}, "run_times": {"this_property": ["r²SCAN single point, 2 runs (8 atoms): 9 s (45 k-points) and 16 s (192 k-points) on 4 vCPUs (Intel Xeon).", "r²SCAN single point with band energies, 2 runs (8 atoms, 45 k-points): 15 s (bands at 15 k-points) and 19 s (bands at 35 k-points) on 4 vCPUs (Intel Xeon).", "r²SCAN+SOC single point with band energies (8 atoms, 45 k-points, with a search for the band edges over many further k-points): 12 s on 16 vCPUs (AMD EPYC).", "Together these used 7.1 vCPU-minutes."]}}